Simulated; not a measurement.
{"formula": "ScAu2Al2", "space_group": "I4/mmm", "property": "relaxed structure and formation energy", "method": {"name": "r²SCAN", "program": "our DFT code", "known_error": "On alloys and other crystals with few anions or none in our tests, it missed measured formation enthalpies by 0.05 eV per atom and volumes by 1.5% on average. Its competing phases and elements may have used any of our builds. Put on one zero, their energies agreed within 0.13 meV per atom in nine of ten, but about one magnetic run in fifty ended in another state."}, "notes": ["A learned potential took the relaxation's first steps, and DFT finished it. No distortion of lower symmetry was looked for, except any that an order of spins or orbitals brings, so the crystal may be unstable against one.", "The values with spin–orbit coupling rest on a further run, with no atom moved. All the others leave it out. In our tests on six compounds, our DFT code and VASP differed by 0.01 eV per atom on average in the coupling's effect on the formation energy.", "The hull is built from a list of measured and predicted phases of these elements, in the same method. Most of those were relaxed by a learned potential and then loosely by DFT, which in a few left the potential's cell as it was.", "In our tests the cohesive energies of 22 transition metals missed by 0.4 eV per atom on average, and a compound carries its elements' errors in proportion.", "The states at the Fermi level are averaged over about 0.1 eV.", "The formation energy is relative to hcp Sc (ferromagnetic in r²SCAN, unlike the real metal; the moments lower that metal by about 40 meV per Sc atom), fcc Au and fcc Al.", "Our list of phases has no other structure of this formula, so none was compared."], "caution": "Some of these results are doubtful; see the notes after them.", "values": {"formation_energy_eV_per_atom": -0.618, "energy_above_hull_meV_per_atom": 80, "cohesive_energy_eV_per_atom": 4.23, "band_gap_eV": 0.0, "states_at_fermi_level_per_eV_per_atom": 0.56, "unenhanced_sommerfeld_coefficient_mJ_per_K2_per_mol_of_atoms": 1.32, "density_g_per_cm3": 8.87, "volume_Å3_per_atom": 18.45, "magnetic_order": "none", "formation_energy_with_spin_orbit_eV_per_atom": -0.66, "band_gap_with_spin_orbit_eV": 0.0, "states_at_fermi_level_with_spin_orbit_per_eV_per_atom": 0.54, "dimensions_of_bonding": 3, "is_polar": false, "nearest_neighbours_Å": {"Au–Al": 2.57, "Sc–Au": 3.08}, "neighbours": {"Sc": "8 Au at 3.08 Å and 8 Al at 3.58 Å", "Au": "4 Al at 2.57 Å, 1 Au at 2.68 Å and 4 Sc at 3.08 Å", "Al": "4 Au at 2.57 Å, 4 Al at 2.77 Å and 4 Sc at 3.58 Å"}, "shortest_distances_of_other_pairs_Å": {"Sc–Sc": 3.92}, "lowest_mixture_of_other_formulas": [{"formula": "AuAl2", "space_group": "Fm-3m", "share_of_atoms": 0.4, "formation_energy_eV_per_atom": -0.483, "structure_is_from": "the Materials Project"}, {"formula": "ScAuAl", "space_group": "P-62c", "share_of_atoms": 0.4, "formation_energy_eV_per_atom": -0.824, "structure_is_from": "the Materials Project"}, {"formula": "ScAu2", "space_group": "I4/mmm", "share_of_atoms": 0.2, "formation_energy_eV_per_atom": -0.874, "structure_is_from": "the Materials Project"}], "energy_above_that_mixture_meV_per_atom": 80}, "structure": {"cell": {"a": 3.924, "c": 11.981}, "sites": [["Sc", "2a", 0, 0, 0], ["Au", "4e", 0, 0, 0.3883], ["Al", "4d", 0, 0.5, 0.25]], "relaxed_in": "r²SCAN", "before_relaxation": {"source": "a calculated one from the Alexandria database", "space_group": "I4/mmm", "cell": {"a": 3.925, "c": 12.22}, "sites": [["Sc", "2a", 0, 0, 0], ["Au", "4e", 0, 0, 0.3892], ["Al", "4d", 0, 0.5, 0.25]]}}, "notes_on_the_results": {"notes": ["In a separate calculation of its elastic constants at 0 K, a strain lowered the structure's energy, so it came out mechanically unstable. These values are for it undistorted.", "No lower state came from starting with parallel or opposed spins."]}, "run_times": {"relaxation_and_ground_state": ["The learned potential PET-MAD, first guess at the structure, which DFT may not use (5 atoms): 16 s on 4 vCPUs (AMD EPYC).", "Our DFT code, r²SCAN single point, 10 runs: from 4 s (5 atoms, 392 k-points, light settings) to 13 s (10 atoms, 200 k-points, spin-polarised, light settings) on 4 vCPUs (Intel Xeon), summing to 83 s.", "Our DFT code, r²SCAN single point (10 atoms, 288 k-points, spin-polarised, light settings): 12 s on 16 vCPUs (Intel Xeon).", "Our DFT code, r²SCAN relaxation, 2 runs (5 atoms, 5 steps): 8 s (400 k-points) and 16 s (972 k-points) on 4 vCPUs (Intel Xeon).", "Our DFT code, r²SCAN single point with band energies (5 atoms, 512 k-points, bands at 210 k-points): 9 s on 4 vCPUs (Intel Xeon).", "Our DFT code, r²SCAN single point with density of states (5 atoms, 243 k-points, 1,944-point k-mesh for the density of states): 7 s on 4 vCPUs (Intel Xeon).", "Our DFT code, r²SCAN+SOC single point with density of states (5 atoms, 243 k-points, 1,944-point k-mesh for the density of states): 13 s on 16 vCPUs (Intel Xeon).", "Together these used 16 vCPU-minutes."]}}